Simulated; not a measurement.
{"material": "Ru₂Si on CdZnTe₂(110)", "family": "semiconductors under one contact", "design": {"semiconductor": "CdZnTe2", "face": "(110)", "contact": "Ru2Si"}, "name": "Ru₂Si on CdZnTe₂(110)", "semiconductor": "CdZnTe2", "semiconductor_face": "(110)", "contact": "Ru2Si", "contact_structure": "Co₂Si type", "contact_space_group": "Pnma", "spin": "none, so any magnetic order is left out", "terminating_element": null, "segregated_element": null, "method": "Periodic cells of alternating semiconductor and contact, each with two interfaces and its own orientation of the contact, which takes the strain. The learned potential PET-MAD chose each cell's endings and arrangement. Our DFT code then relaxed all but the semiconductor's middle in r²SCAN (PAW, 480 eV). A barrier joins r²SCAN's Fermi level to the bulk's HSE06 band edges through the electrostatic potential in that middle, with spin–orbit coupling in the valence edge. It and the interface energy are means of the cell's two interfaces. The interface energy is against the bulk semiconductor and the strained contact, whose strain energy is the learned potential's, at the chemical potentials given, which are in the middle of any range that is left free, and against the pure element for any added atoms. That with no reservoir has each cell at the potentials that favour it least, of those that the two crystals allow with the difference between the two mixed elements held as given. A relaxation has settled once its forces are under 0.12 eV/Å and the next step promises under 0.03 eV, or once they are under 0.35 eV/Å and two steps have gained under 0.03 eV.", "check_against_measurements": {"summary": "The calculated electron barriers were compared with 84 published values, for cleanly laid metals and a few silicides on 16 semiconductors, and their difference between two semiconductors under one contact was 0.42 eV off (root mean square), or 0.38 eV without two partly finished cases. Diamond, SiC, GaN and ZnO were then set aside, as their barriers had been 0.6 to 1.2 eV off in separate checks of changing the contact, and on the other eleven it was 0.30 eV off, against 0.58 eV for predicting none, with barriers that were 0.16 eV too low on average, and nearly 0.4 eV on ZnS, ZnTe and CdTe. The difference between two contacts on one III–V crystal was worse than predicting none, and so was that between two nitrides or other such compounds on Si or Ge. On Ge, counting a later comparison, six of the seven contacts that were calculated under 0.35 eV measure 0.49 to 0.60. The ordered alloys, InAs, GaSb, AlSb, AlP, BP, BAs, BeTe, CdSe, the polar faces of CdS, compound contacts on any of these but Si and Ge, hole barriers, interface energies and the effect of changing the face are unchecked.", "properties": {"electron barrier": {"bar": "missed, with an error in a change of 0.42 eV, against a bar of 0.40 and 1.50 for predicting no change, once two partly finished cases are counted", "least_change_taken_as_resolved": "0.45 eV"}}, "failed": {"a barrier's change between two contacts on one III–V crystal": "an error in a change of 0.22 eV, against a bar of 0.40 and 0.17 for predicting no change", "a barrier's change between two nitrides or other such compounds on Si or Ge": "an error in a change of 0.36 eV, against a bar of 0.40 and 0.26 for predicting no change"}}, "notes": ["every interface is clean and at 0 K; the search lets the outer 3 to 4 Å of each crystal mix, which for a reactive metal can take up most or all of the contact, as that may be only 11 Å thick", "the search is short and can miss the lowest arrangement, and the barriers have no image lowering or band bending", "the k-mesh is shifted to leave out the zone's centre, so states at a band's very edge aren't sampled; a negative barrier means that the Fermi level lies in the band, and its size is rough", "VASP supplied the band edges' small steps from the k-mesh to the true extrema, and the spin–orbit shift", "the two mixed elements' chemical potentials differ as the energies of formation of CdTe and ZnTe do, or as nearly as the contact allows", "CdZnTe₂ is an ordered crystal, which stands for the alloy with equal parts", "a parent compound's calculated gap is 0.2 to 0.4 eV too narrow, so this crystal's is probably narrower than the real alloy's"], "electron_barrier_eV": 0.59, "hole_barrier_eV": 0.89, "hse06_band_gap_eV": 1.48, "interface_energy_J_per_m2": 1.36, "interface_energy_with_no_reservoir_J_per_m2": 1.55, "values_are": "means over the cells", "cells_without_a_result": 0, "barrier_standard_error_eV": 0.21, "barrier_standard_error_is": "from the difference between a cell's two interfaces", "chemical_potentials_against_the_elements_eV": {"Cd": -0.56, "Zn": -0.56, "Te": -0.56, "Ru": -0.3, "Si": -0.6}, "cells": [{"contact_face": "(010)", "contact_strains_percent": [-0.7, -1.7], "area_angstrom2": 114.0, "formula": "Cd23Ru95Si48Te52Zn28", "electron_barrier_eV": 0.77, "hole_barrier_eV": 0.7, "interface_energy_J_per_m2": 1.47, "rough_electron_barriers_at_the_semiconductors_upper_and_lower_faces_from_the_field_in_its_middle_eV": [1.19, 0.36], "k_mesh": [4, 2, 1], "largest_force_eV_per_angstrom": 0.104, "relaxation_settled": true, "thickest_mixed_layer_angstrom": 0.0, "contact_atoms": 143, "contact_atoms_over_3.6_angstrom_from_the_semiconductors": 104, "structure_from_the_learned_potential": {"lattice_angstrom": [[8.936, 0.0, 0.0], [0.0, 12.753, 0.0], [3.403, -4.657, 45.269]], "species": ["Ru", "Ru", "Ru", "Ru", "Ru", "Ru", "Ru", "Si", "Ru", "Ru", "Si", "Si", "Ru", "Ru", "Ru", "Si", "Si", "Si", "Si", "Si", "Si", "Si", "Si", "Ru", "Ru", "Si", "Ru", "Ru", "Ru", "Ru", "Ru", "Ru", "Ru", "Ru", "Ru", "Zn", "Zn", "Te", "Zn", "Zn", "Te", "Te", "Te", "Te", "Cd", "Te", "Te", "Te", "Cd", "Cd", "Cd", "Zn", "Te", "Zn", "Te", "Zn", "Te", "Zn", "Te", "Te", "Cd", "Te", "Cd", "Te", "Cd", "Te", "Cd", "Zn", "Te", "Zn", "Te", "Zn", "Te", "Zn", "Te", "Te", "Cd", "Te", "Cd", "Te", "Cd", "Te", "Cd", "Zn", "Te", "Zn", "Te", "Zn", "Te", "Zn", "Te", "Te", "Cd", "Te", "Cd", "Te", "Cd", "Te", "Cd", "Zn", "Te", "Zn", "Te", "Zn", "Te", "Zn", "Te", "Te", "Cd", "Te", "Cd", "Te", "Cd", "Te", "Cd", "Zn", "Zn", "Zn", "Te", "Te", "Zn", "Te", "Te", "Cd", "Cd", "Te", "Te", "Te", "Te", "Cd", "Zn", "Te", "Te", "Zn", "Te", "Zn", "Te", "Zn", "Ru", "Ru", "Ru", "Ru", "Ru", "Ru", "Ru", "Ru", "Ru", "Ru", "Ru", "Si", "Si", "Si", "Si", "Si", "Si", "Ru", "Si", "Ru", "Si", "Si", "Si", "Ru", "Si", "Ru", "Ru", "Ru", "Si", "Ru", "Ru", "Ru", "Ru", "Ru", "Ru", "Ru", "Ru", "Ru", "Ru", "Si", "Si", "Si", "Si", "Si", "Si", "Ru", "Ru", "Ru", "Ru", "Ru", "Ru", "Ru", "Ru", "Ru", "Ru", "Ru", "Ru", "Si", "Si", "Si", "Ru", "Ru", "Ru", "Si", "Si", "Si", "Ru", "Ru", "Ru", "Ru", "Ru", "Ru", "Ru", "Ru", "Ru", "Si", "Si", "Si", "Si", "Si", "Si", "Ru", "Ru", "Ru", "Ru", "Ru", "Ru", "Ru", "Ru", "Ru", "Ru", "Ru", "Ru", "Si", "Si", "Si", "Ru", "Ru", "Ru", "Si", "Si", "Si", "Ru", "Ru", "Ru", "Ru", "Ru", "Ru"], "cartesian_positions_angstrom": [[6.005, 9.79, -16.579], [0.395, 0.319, -16.689], [6.566, 0.566, -16.578], [0.618, 9.1, -16.541], [8.319, 2.752, -16.613], [0.04, 5.485, -16.466], [5.342, 7.012, -16.565], [8.112, 10.998, -16.545], [3.375, 8.806, -16.568], [3.074, 1.198, -16.463], [5.14, 2.521, -16.494], [4.624, 11.748, -16.495], [3.625, 4.8, -16.429], [2.299, 11.248, -16.548], [6.397, 4.578, -16.523], [2.19, 6.712, -16.438], [1.738, 3.215, -16.422], [7.681, 7.486, -16.408], [5.468, 8.489, -14.642], [7.919, 0.584, -14.63], [8.366, 4.192, -14.574], [1.914, 9.39, -14.577], [2.534, 12.62, -14.54], [0.878, 7.213, -14.489], [6.589, 2.588, -14.534], [4.99, 4.838, -14.493], [7.779, 8.982, -14.489], [1.031, 1.806, -14.52], [4.06, 10.421, -14.507], [0.403, 11.376, -14.51], [4.904, 0.364, -14.421], [1.773, 4.624, -14.394], [3.7, 6.887, -14.405], [6.993, 6.228, -14.332], [3.814, 2.803, -14.283], [6.617, 11.18, -14.127], [0.152, 5.6, -12.473], [1.976, 2.925, -12.436], [4.527, 11.745, -12.379], [5.127, 6.348, -12.319], [5.397, 1.904, -12.338], [2.304, 7.357, -12.206], [7.43, 7.845, -12.153], [0.009, 11.485, -10.345], [2.004, 9.516, -10.242], [4.587, 5.109, -10.002], [8.835, 4.862, -9.925], [4.38, 11.106, -9.909], [6.603, 3.172, -9.848], [6.846, 9.737, -9.9], [2.325, 3.49, -9.625], [0.034, -0.181, -7.938], [6.712, 7.882, -7.806], [-0.011, 6.432, -7.746], [6.729, 1.356, -7.793], [4.466, -0.004, -7.781], [2.19, 7.89, -7.874], [4.452, 6.492, -7.728], [2.236, 1.419, -7.81], [0.0, 11.288, -5.585], [6.702, 9.564, -5.585], [0.0, 4.912, -5.585], [6.702, 3.188, -5.585], [4.468, 11.288, -5.585], [2.234, 9.564, -5.585], [4.468, 4.912, -5.585], [2.234, 3.188, -5.585], [0.0, 0.0, -3.351], [6.702, 7.841, -3.351], [0.0, 6.376, -3.351], [6.702, 1.464, -3.351], [4.468, 0.0, -3.351], [2.234, 7.841, -3.351], [4.468, 6.376, -3.351], [2.234, 1.464, -3.351], [0.0, 11.288, -1.117], [6.702, 9.564, -1.117], [0.0, 4.912, -1.117], [6.702, 3.188, -1.117], [4.468, 11.288, -1.117], [2.234, 9.564, -1.117], [4.468, 4.912, -1.117], [2.234, 3.188, -1.117], [0.0, 0.0, 1.117], [6.702, 7.841, 1.117], [0.0, 6.376, 1.117], [6.702, 1.464, 1.117], [4.468, 0.0, 1.117], [2.234, 7.841, 1.117], [4.468, 6.376, 1.117], [2.234, 1.464, 1.117], [0.0, 11.288, 3.351], [6.702, 9.564, 3.351], [0.0, 4.912, 3.351], [6.702, 3.188, 3.351], [4.468, 11.288, 3.351], [2.234, 9.564, 3.351], [4.468, 4.912, 3.351], [2.234, 3.188, 3.351], [0.0, 0.0, 5.585], [6.702, 7.841, 5.585], [0.0, 6.376, 5.585], [6.702, 1.464, 5.585], [4.468, 0.0, 5.585], [2.234, 7.841, 5.585], [4.468, 6.376, 5.585], [2.234, 1.464, 5.585], [0.042, 11.265, 7.796], [6.695, 9.62, 7.78], [0.059, 4.916, 7.806], [6.727, 3.25, 7.78], [4.443, 11.314, 7.812], [2.262, 9.49, 7.895], [4.417, 4.867, 7.768], [2.221, 3.056, 7.932], [0.164, 6.559, 9.905], [4.357, 0.163, 9.966], [4.293, 6.421, 9.924], [6.666, 7.714, 9.903], [6.761, 1.39, 9.918], [0.15, -0.001, 10.022], [2.198, 1.606, 10.315], [2.275, 8.036, 10.281], [6.622, 9.813, 11.655], [6.849, 3.413, 11.748], [4.322, 4.668, 12.018], [4.397, 11.363, 12.138], [0.052, 11.102, 12.167], [0.039, 5.2, 12.299], [2.215, 4.552, 14.15], [5.395, 12.422, 14.246], [2.26, 9.136, 14.317], [5.647, 8.206, 14.334], [8.207, 12.069, 14.424], [2.245, 0.04, 14.422], [5.176, 5.012, 14.436], [7.392, 2.277, 14.508], [7.81, 5.659, 14.574], [2.736, 10.881, 16.219], [6.71, 0.313, 16.267], [3.855, 8.441, 16.285], [6.755, 4.148, 16.357], [5.825, 6.608, 16.363], [0.639, 5.028, 16.494], [3.826, 4.357, 16.49], [3.529, 0.794, 16.52], [6.538, 9.302, 16.512], [1.058, 8.565, 16.513], [0.741, 12.662, 16.539], [2.61, 6.446, 16.557], [8.617, 10.549, 16.569], [5.1, 11.294, 16.569], [5.376, 2.282, 16.637], [2.112, 2.776, 16.648], [8.153, 7.062, 16.656], [8.76, 2.357, 16.675], [5.392, 4.523, 18.439], [7.198, 11.028, 18.49], [2.892, 12.272, 18.507], [5.866, 8.054, 18.478], [8.31, 0.403, 18.512], [4.008, 6.472, 18.465], [2.47, 8.705, 18.496], [4.498, 10.063, 18.467], [1.199, 6.692, 18.604], [6.859, 2.27, 18.532], [8.825, 3.826, 18.569], [1.097, 10.653, 18.495], [7.497, 5.79, 18.516], [5.232, 0.032, 18.6], [8.219, 8.534, 18.62], [4.122, 2.475, 18.673], [2.237, 4.272, 18.689], [1.597, 1.537, 18.609], [0.813, 12.633, 20.578], [3.821, 8.392, 20.588], [6.78, 4.15, 20.615], [5.136, 11.376, 20.566], [8.162, 7.104, 20.579], [2.226, 2.839, 20.639], [8.525, 10.56, 20.524], [2.56, 6.321, 20.567], [5.525, 2.065, 20.612], [7.053, 0.208, 20.596], [1.121, 8.702, 20.594], [4.114, 4.497, 20.588], [6.376, 9.349, 20.533], [0.415, 5.035, 20.625], [3.417, 0.729, 20.619], [8.747, 2.353, 20.58], [2.794, 10.849, 20.623], [5.799, 6.64, 20.583], [0.941, 10.692, 22.622], [3.936, 6.44, 22.613], [6.914, 2.17, 22.643], [8.439, 0.29, 22.649], [2.492, 8.817, 22.623], [5.461, 4.557, 22.646], [8.187, 8.525, 22.589], [2.24, 4.276, 22.617], [5.22, 0.017, 22.638], [2.834, 12.258, 22.662], [5.817, 8.037, 22.591], [8.787, 3.744, 22.634], [1.59, 1.588, 22.636], [4.583, 10.111, 22.627], [7.557, 5.852, 22.633], [7.172, 10.978, 22.611], [1.21, 6.731, 22.626], [4.187, 2.474, 22.613], [0.839, 12.663, 24.698], [3.815, 8.408, 24.659], [6.796, 4.15, 24.671], [5.173, 11.384, 24.666], [8.158, 7.119, 24.648], [2.188, 2.859, 24.657], [8.481, 10.606, 24.665], [2.546, 6.312, 24.63], [5.523, 2.08, 24.678], [7.053, 0.192, 24.691], [1.074, 8.732, 24.63], [4.073, 4.433, 24.66], [6.397, 9.282, 24.652], [0.434, 5.017, 24.658], [3.44, 0.789, 24.682], [8.747, 2.361, 24.7], [2.793, 10.867, 24.686], [5.77, 6.629, 24.65], [0.93, 10.684, 26.703], [3.932, 6.396, 26.66], [6.912, 2.145, 26.727], [8.443, 0.297, 26.748], [2.463, 8.843, 26.637], [5.467, 4.547, 26.687], [8.171, 8.523, 26.668], [2.222, 4.257, 26.692], [5.202, 0.015, 26.761], [2.832, 12.293, 26.713], [5.808, 8.02, 26.728], [8.77, 3.798, 26.732], [1.626, 1.614, 26.73], [4.626, 10.114, 26.692], [7.546, 5.875, 26.699], [7.16, 10.99, 26.713], [1.218, 6.745, 26.627], [4.204, 2.487, 26.738]]}, "structure_relaxed_in_r2scan": {"lattice_angstrom": [[8.936, 0.0, 0.0], [0.0, 12.753, 0.0], [3.407, -4.658, 45.25]], "species": ["Ru", "Ru", "Ru", "Ru", "Ru", "Ru", "Ru", "Si", "Ru", "Ru", "Si", "Si", "Ru", "Ru", "Ru", "Si", "Si", "Si", "Si", "Si", "Si", "Si", "Si", "Ru", "Ru", "Si", "Ru", "Ru", "Ru", "Ru", "Ru", "Ru", "Ru", "Ru", "Ru", "Zn", "Zn", "Te", "Zn", "Zn", "Te", "Te", "Te", "Te", "Cd", "Te", "Te", "Te", "Cd", "Cd", "Cd", "Zn", "Te", "Zn", "Te", "Zn", "Te", "Zn", "Te", "Te", "Cd", "Te", "Cd", "Te", "Cd", "Te", "Cd", "Zn", "Te", "Zn", "Te", "Zn", "Te", "Zn", "Te", "Te", "Cd", "Te", "Cd", "Te", "Cd", "Te", "Cd", "Zn", "Te", "Zn", "Te", "Zn", "Te", "Zn", "Te", "Te", "Cd", "Te", "Cd", "Te", "Cd", "Te", "Cd", "Zn", "Te", "Zn", "Te", "Zn", "Te", "Zn", "Te", "Te", "Cd", "Te", "Cd", "Te", "Cd", "Te", "Cd", "Zn", "Zn", "Zn", "Te", "Te", "Zn", "Te", "Te", "Cd", "Cd", "Te", "Te", "Te", "Te", "Cd", "Zn", "Te", "Te", "Zn", "Te", "Zn", "Te", "Zn", "Ru", "Ru", "Ru", "Ru", "Ru", "Ru", "Ru", "Ru", "Ru", "Ru", "Ru", "Si", "Si", "Si", "Si", "Si", "Si", "Ru", "Si", "Ru", "Si", "Si", "Si", "Ru", "Si", "Ru", "Ru", "Ru", "Si", "Ru", "Ru", "Ru", "Ru", "Ru", "Ru", "Ru", "Ru", "Ru", "Ru", "Si", "Si", "Si", "Si", "Si", "Si", "Ru", "Ru", "Ru", "Ru", "Ru", "Ru", "Ru", "Ru", "Ru", "Ru", "Ru", "Ru", "Si", "Si", "Si", "Ru", "Ru", "Ru", "Si", "Si", "Si", "Ru", "Ru", "Ru", "Ru", "Ru", "Ru", "Ru", "Ru", "Ru", "Si", "Si", "Si", "Si", "Si", "Si", "Ru", "Ru", "Ru", "Ru", "Ru", "Ru", "Ru", "Ru", "Ru", "Ru", "Ru", "Ru", "Si", "Si", "Si", "Ru", "Ru", "Ru", "Si", "Si", "Si", "Ru", "Ru", "Ru", "Ru", "Ru", "Ru"], "cartesian_positions_angstrom": [[6.016, 9.753, -16.576], [0.393, 0.346, -16.683], [6.564, 0.589, -16.592], [0.602, 9.108, -16.573], [8.299, 2.765, -16.612], [0.056, 5.482, -16.502], [5.321, 7.012, -16.548], [8.097, 11.009, -16.541], [3.381, 8.834, -16.571], [3.092, 1.204, -16.459], [5.144, 2.55, -16.492], [4.64, 11.745, -16.503], [3.623, 4.782, -16.467], [2.278, 11.256, -16.569], [6.4, 4.603, -16.541], [2.206, 6.722, -16.467], [1.722, 3.198, -16.448], [7.666, 7.474, -16.418], [5.494, 8.493, -14.63], [7.865, 0.56, -14.614], [8.419, 4.196, -14.589], [1.915, 9.357, -14.611], [2.538, 12.617, -14.546], [0.902, 7.192, -14.526], [6.622, 2.65, -14.513], [4.958, 4.841, -14.502], [7.821, 8.927, -14.478], [0.996, 1.768, -14.525], [4.039, 10.437, -14.511], [0.41, 11.359, -14.525], [4.932, 0.342, -14.451], [1.811, 4.602, -14.44], [3.712, 6.892, -14.392], [6.974, 6.144, -14.301], [3.848, 2.787, -14.284], [6.612, 11.11, -14.092], [0.12, 5.639, -12.521], [1.99, 2.93, -12.476], [4.604, 11.703, -12.383], [5.139, 6.416, -12.317], [5.399, 1.88, -12.338], [2.255, 7.379, -12.204], [7.397, 7.896, -12.106], [0.01, 11.495, -10.327], [2.0, 9.531, -10.279], [4.564, 5.12, -10.019], [8.832, 4.874, -9.949], [4.378, 11.098, -9.908], [6.594, 3.202, -9.859], [6.848, 9.764, -9.838], [2.306, 3.502, -9.643], [0.046, -0.168, -7.932], [6.712, 7.868, -7.792], [-0.008, 6.424, -7.757], [6.737, 1.369, -7.804], [4.478, -0.001, -7.794], [2.181, 7.9, -7.889], [4.436, 6.489, -7.737], [2.25, 1.431, -7.821], [0.0, 11.288, -5.585], [6.702, 9.564, -5.585], [0.0, 4.912, -5.585], [6.702, 3.188, -5.585], [4.468, 11.288, -5.585], [2.234, 9.564, -5.585], [4.468, 4.912, -5.585], [2.234, 3.188, -5.585], [0.0, 0.0, -3.351], [6.702, 7.841, -3.351], [0.0, 6.376, -3.351], [6.702, 1.464, -3.351], [4.468, 0.0, -3.351], [2.234, 7.841, -3.351], [4.468, 6.376, -3.351], [2.234, 1.464, -3.351], [0.0, 11.288, -1.117], [6.702, 9.564, -1.117], [0.0, 4.912, -1.117], [6.702, 3.188, -1.117], [4.468, 11.288, -1.117], [2.234, 9.564, -1.117], [4.468, 4.912, -1.117], [2.234, 3.188, -1.117], [0.0, 0.0, 1.117], [6.702, 7.841, 1.117], [0.0, 6.376, 1.117], [6.702, 1.464, 1.117], [4.468, 0.0, 1.117], [2.234, 7.841, 1.117], [4.468, 6.376, 1.117], [2.234, 1.464, 1.117], [0.0, 11.288, 3.351], [6.702, 9.564, 3.351], [0.0, 4.912, 3.351], [6.702, 3.188, 3.351], [4.468, 11.288, 3.351], [2.234, 9.564, 3.351], [4.468, 4.912, 3.351], [2.234, 3.188, 3.351], [0.0, 0.0, 5.585], [6.702, 7.841, 5.585], [0.0, 6.376, 5.585], [6.702, 1.464, 5.585], [4.468, 0.0, 5.585], [2.234, 7.841, 5.585], [4.468, 6.376, 5.585], [2.234, 1.464, 5.585], [0.039, 11.253, 7.788], [6.684, 9.611, 7.797], [0.058, 4.902, 7.798], [6.713, 3.248, 7.789], [4.435, 11.308, 7.805], [2.26, 9.481, 7.902], [4.41, 4.866, 7.777], [2.221, 3.047, 7.941], [0.166, 6.564, 9.877], [4.342, 0.152, 9.972], [4.28, 6.414, 9.943], [6.663, 7.692, 9.906], [6.754, 1.36, 9.903], [0.166, -0.002, 10.005], [2.196, 1.609, 10.323], [2.269, 8.031, 10.289], [6.661, 9.795, 11.646], [6.802, 3.388, 11.724], [4.314, 4.674, 12.065], [4.395, 11.279, 12.102], [0.077, 11.095, 12.147], [0.005, 5.138, 12.258], [2.17, 4.534, 14.15], [5.551, 12.288, 14.145], [2.261, 9.183, 14.374], [5.606, 8.173, 14.39], [8.317, 12.129, 14.401], [2.302, 0.041, 14.449], [5.194, 5.013, 14.484], [7.336, 2.241, 14.497], [7.886, 5.589, 14.582], [2.73, 10.931, 16.266], [6.698, 0.212, 16.24], [3.819, 8.45, 16.324], [6.763, 4.147, 16.374], [5.792, 6.622, 16.456], [0.669, 5.093, 16.513], [3.816, 4.285, 16.517], [3.501, 0.889, 16.565], [6.562, 9.348, 16.522], [0.979, 8.577, 16.532], [0.754, 12.701, 16.531], [2.642, 6.428, 16.567], [8.609, 10.609, 16.598], [5.035, 11.308, 16.574], [5.418, 2.248, 16.662], [2.01, 2.818, 16.682], [8.11, 7.061, 16.671], [8.689, 2.341, 16.675], [5.405, 4.546, 18.446], [7.172, 11.016, 18.534], [2.877, 12.302, 18.524], [5.884, 8.07, 18.512], [8.325, 0.369, 18.526], [3.995, 6.494, 18.5], [2.435, 8.737, 18.514], [4.494, 10.054, 18.482], [1.192, 6.697, 18.626], [6.879, 2.259, 18.567], [8.868, 3.817, 18.554], [1.059, 10.694, 18.513], [7.532, 5.788, 18.545], [5.235, 0.032, 18.596], [8.231, 8.539, 18.656], [4.137, 2.475, 18.713], [2.29, 4.304, 18.704], [1.573, 1.565, 18.64], [0.813, 12.667, 20.605], [3.828, 8.432, 20.593], [6.78, 4.187, 20.613], [5.114, 11.388, 20.571], [8.147, 7.094, 20.592], [2.188, 2.868, 20.637], [8.529, 10.579, 20.542], [2.559, 6.355, 20.579], [5.528, 2.09, 20.632], [7.048, 0.205, 20.597], [1.125, 8.701, 20.602], [4.127, 4.504, 20.605], [6.385, 9.361, 20.561], [0.43, 5.018, 20.621], [3.415, 0.739, 20.625], [8.716, 2.375, 20.618], [2.76, 10.86, 20.618], [5.773, 6.656, 20.589], [0.923, 10.69, 22.628], [3.919, 6.448, 22.619], [6.879, 2.193, 22.652], [8.433, 0.308, 22.638], [2.5, 8.808, 22.616], [5.472, 4.556, 22.647], [8.199, 8.518, 22.596], [2.253, 4.273, 22.633], [5.232, 0.021, 22.635], [2.836, 12.248, 22.647], [5.816, 8.035, 22.591], [8.794, 3.751, 22.643], [1.599, 1.6, 22.632], [4.581, 10.137, 22.625], [7.557, 5.858, 22.632], [7.174, 10.968, 22.626], [1.212, 6.716, 22.611], [4.179, 2.469, 22.622], [0.842, 12.674, 24.672], [3.82, 8.425, 24.637], [6.805, 4.17, 24.674], [5.162, 11.4, 24.66], [8.141, 7.126, 24.639], [2.19, 2.866, 24.648], [8.486, 10.59, 24.667], [2.54, 6.325, 24.627], [5.521, 2.089, 24.681], [7.075, 0.197, 24.676], [1.1, 8.704, 24.623], [4.1, 4.442, 24.648], [6.384, 9.281, 24.64], [0.435, 5.024, 24.657], [3.433, 0.773, 24.664], [8.735, 2.364, 24.668], [2.775, 10.867, 24.672], [5.752, 6.634, 24.65], [0.93, 10.706, 26.693], [3.906, 6.421, 26.648], [6.914, 2.16, 26.708], [8.444, 0.277, 26.717], [2.458, 8.824, 26.619], [5.46, 4.544, 26.675], [8.196, 8.515, 26.643], [2.255, 4.251, 26.656], [5.233, 0.003, 26.717], [2.854, 12.291, 26.689], [5.825, 8.024, 26.715], [8.803, 3.775, 26.708], [1.613, 1.624, 26.708], [4.611, 10.113, 26.672], [7.554, 5.861, 26.696], [7.161, 10.958, 26.682], [1.215, 6.721, 26.636], [4.206, 2.462, 26.704]]}}, {"contact_face": "(001)", "contact_strains_percent": [4.3, -2.8], "area_angstrom2": 85.5, "formula": "Cd18Ru72Si42Te39Zn21", "electron_barrier_eV": 0.41, "hole_barrier_eV": 1.07, "interface_energy_J_per_m2": 1.25, "rough_electron_barriers_at_the_semiconductors_upper_and_lower_faces_from_the_field_in_its_middle_eV": [0.46, 0.36], "k_mesh": [4, 2, 1], "largest_force_eV_per_angstrom": 0.088, "relaxation_settled": true, "thickest_mixed_layer_angstrom": 0.0, "contact_atoms": 114, "contact_atoms_over_3.6_angstrom_from_the_semiconductors": 84, "structure_from_the_learned_potential": {"lattice_angstrom": [[4.468, 6.376, 0.0], [-8.936, 6.376, 0.0], [3.414, -4.476, 46.645]], "species": ["Ru", "Ru", "Ru", "Ru", "Ru", "Ru", "Ru", "Ru", "Si", "Si", "Si", "Si", "Si", "Ru", "Ru", "Ru", "Ru", "Ru", "Ru", "Si", "Si", "Ru", "Ru", "Si", "Si", "Zn", "Zn", "Te", "Te", "Zn", "Te", "Te", "Te", "Cd", "Te", "Cd", "Cd", "Zn", "Te", "Zn", "Te", "Zn", "Te", "Te", "Cd", "Te", "Cd", "Te", "Cd", "Zn", "Te", "Zn", "Te", "Zn", "Te", "Te", "Cd", "Te", "Cd", "Te", "Cd", "Zn", "Te", "Zn", "Te", "Zn", "Te", "Te", "Cd", "Te", "Cd", "Te", "Cd", "Zn", "Te", "Zn", "Te", "Zn", "Te", "Te", "Cd", "Te", "Cd", "Te", "Cd", "Zn", "Te", "Te", "Zn", "Zn", "Te", "Cd", "Te", "Cd", "Cd", "Te", "Te", "Zn", "Te", "Te", "Te", "Zn", "Zn", "Si", "Si", "Si", "Si", "Ru", "Si", "Ru", "Ru", "Ru", "Ru", "Ru", "Ru", "Ru", "Si", "Si", "Si", "Si", "Ru", "Ru", "Ru", "Ru", "Ru", "Ru", "Ru", "Ru", "Si", "Si", "Si", "Si", "Ru", "Ru", "Ru", "Ru", "Ru", "Ru", "Ru", "Ru", "Si", "Si", "Si", "Si", "Ru", "Ru", "Ru", "Ru", "Ru", "Ru", "Ru", "Ru", "Si", "Si", "Si", "Si", "Ru", "Ru", "Ru", "Ru", "Ru", "Ru", "Ru", "Ru", "Si", "Si", "Si", "Si", "Ru", "Ru", "Ru", "Ru", "Ru", "Ru", "Ru", "Ru", "Si", "Si", "Si", "Si", "Ru", "Ru", "Ru", "Ru", "Ru", "Ru", "Ru", "Ru", "Si", "Si", "Si", "Si"], "cartesian_positions_angstrom": [[2.103, 6.592, -17.119], [-2.266, 9.9, -16.98], [-0.017, 3.516, -17.053], [-4.462, 6.676, -16.939], [-4.496, 11.486, -16.538], [-2.284, 5.046, -16.407], [-0.059, 8.248, -16.378], [-6.708, 8.132, -16.313], [0.036, 5.773, -15.838], [-2.277, 2.647, -15.811], [-6.783, 5.848, -15.654], [-4.918, 9.38, -15.558], [-2.654, 8.015, -15.652], [-0.391, 1.254, -15.469], [1.935, 4.439, -15.269], [-4.854, 4.513, -15.12], [1.581, 7.089, -14.452], [-0.77, 3.873, -14.418], [-3.165, 10.393, -14.278], [3.763, 5.566, -14.313], [1.202, 2.472, -14.258], [-4.441, 7.392, -14.241], [-1.406, 6.774, -14.159], [-0.14, 8.812, -14.059], [-2.906, 5.004, -14.037], [-5.515, 5.136, -12.812], [0.576, 5.383, -12.861], [-2.147, 2.464, -12.583], [-2.712, 8.437, -12.517], [-3.63, 11.933, -12.312], [-6.448, 7.798, -12.272], [-4.564, 4.937, -10.155], [0.102, 5.007, -10.167], [-6.679, 9.581, -10.023], [-4.469, 11.323, -9.909], [-2.213, 3.412, -9.881], [-2.259, 9.552, -9.782], [-4.539, 6.327, -7.845], [-2.239, 7.703, -7.759], [-8.927, 6.446, -7.734], [-6.701, 7.861, -7.811], [0.068, 6.339, -7.837], [2.241, 7.883, -7.842], [-4.468, 4.912, -5.585], [-2.234, 9.564, -5.585], [-4.468, 11.288, -5.585], [2.234, 3.188, -5.585], [0.0, 4.912, -5.585], [-2.234, 3.188, -5.585], [-4.468, 6.376, -3.351], [-2.234, 7.841, -3.351], [-8.936, 6.376, -3.351], [-6.702, 7.841, -3.351], [0.0, 6.376, -3.351], [2.234, 7.841, -3.351], [-4.468, 4.912, -1.117], [-2.234, 9.564, -1.117], [-4.468, 11.288, -1.117], [2.234, 3.188, -1.117], [0.0, 4.912, -1.117], [-2.234, 3.188, -1.117], [-4.468, 6.376, 1.117], [-2.234, 7.841, 1.117], [-8.936, 6.376, 1.117], [-6.702, 7.841, 1.117], [0.0, 6.376, 1.117], [2.234, 7.841, 1.117], [-4.468, 4.912, 3.351], [-2.234, 9.564, 3.351], [-4.468, 11.288, 3.351], [2.234, 3.188, 3.351], [0.0, 4.912, 3.351], [-2.234, 3.188, 3.351], [-4.468, 6.376, 5.585], [-2.234, 7.841, 5.585], [-8.936, 6.376, 5.585], [-6.702, 7.841, 5.585], [0.0, 6.376, 5.585], [2.234, 7.841, 5.585], [-4.484, 4.872, 7.812], [-2.248, 9.533, 7.826], [-4.466, 11.284, 7.788], [2.233, 3.208, 7.777], [0.018, 4.946, 7.855], [-2.208, 3.206, 7.795], [0.013, 0.061, 9.938], [-6.672, 7.824, 9.988], [-2.28, 7.769, 10.037], [0.025, 6.446, 10.073], [-4.488, 6.29, 10.058], [2.266, 7.908, 10.09], [2.228, 3.297, 12.057], [-4.413, 11.271, 12.099], [-2.193, 3.412, 12.192], [-2.339, 9.368, 12.325], [0.066, 5.067, 12.368], [-4.609, 4.824, 12.342], [-4.356, 12.48, 14.382], [-7.187, 8.238, 14.456], [-2.046, 7.755, 14.622], [-2.056, 1.677, 14.615], [0.672, 5.671, 14.958], [-4.914, 4.975, 15.036], [-5.73, 10.144, 16.294], [0.454, 8.117, 16.359], [-5.516, 7.56, 16.399], [-1.461, 4.768, 16.43], [3.139, 6.141, 16.477], [-3.465, 11.274, 16.468], [0.858, 3.458, 16.48], [-3.403, 6.379, 16.522], [-1.418, 9.542, 16.56], [-1.867, 2.588, 17.159], [-3.969, 9.059, 17.299], [0.262, 6.046, 17.464], [-6.041, 5.697, 17.641], [-4.098, 4.348, 17.699], [0.145, 1.344, 17.743], [-1.958, 7.604, 17.951], [2.062, 4.717, 18.136], [-6.543, 8.48, 18.452], [-4.326, 11.622, 18.62], [0.176, 8.547, 18.663], [-2.109, 5.184, 18.665], [0.092, 3.588, 19.11], [2.452, 6.938, 19.136], [-4.195, 6.979, 19.149], [-2.136, 9.912, 19.223], [-6.401, 5.967, 19.972], [-2.121, 2.907, 19.839], [-4.387, 9.314, 19.742], [0.364, 5.915, 19.988], [-4.107, 4.342, 20.288], [0.539, 1.023, 20.188], [-1.644, 7.329, 20.294], [2.62, 4.291, 20.325], [-3.679, 11.165, 21.207], [0.833, 7.995, 21.194], [-5.881, 8.023, 21.138], [-1.416, 4.772, 21.215], [-1.19, 9.398, 21.504], [3.285, 6.262, 21.458], [-3.432, 6.259, 21.501], [0.998, 3.027, 21.452], [-5.613, 5.413, 22.284], [-1.135, 2.19, 22.196], [-3.359, 8.578, 22.192], [1.102, 5.408, 22.3], [-3.367, 3.798, 22.875], [-7.83, 6.996, 22.822], [-1.126, 6.986, 22.879], [-5.573, 10.152, 22.916], [-3.414, 11.026, 23.635], [1.03, 7.838, 23.626], [-5.646, 7.805, 23.577], [-1.221, 4.66, 23.666], [-1.432, 9.603, 23.925], [3.04, 6.418, 23.919], [-3.651, 6.395, 23.959], [0.788, 3.218, 23.877], [-6.252, 5.885, 24.894], [-1.728, 2.622, 24.824], [-3.958, 8.984, 24.847], [0.45, 5.872, 24.888], [-4.281, 4.453, 25.224], [0.303, 1.196, 25.128], [-1.95, 7.589, 25.152], [2.437, 4.438, 25.157], [-4.32, 11.612, 25.884], [0.206, 8.482, 25.908], [-6.508, 8.483, 25.9], [-2.084, 5.233, 25.943], [-2.053, 10.033, 26.536], [2.416, 6.856, 26.54], [-4.287, 6.866, 26.618], [0.172, 3.674, 26.44], [-6.464, 6.026, 27.324], [-1.929, 2.8, 27.285], [-4.293, 9.225, 27.262], [0.297, 5.964, 27.352], [-3.952, 4.214, 27.647], [0.419, 1.019, 27.586], [-1.694, 7.396, 27.546], [2.7, 4.333, 27.621], [-3.639, 11.152, 28.498], [0.862, 8.014, 28.508], [-6.003, 8.067, 28.504], [-1.347, 4.72, 28.556], [-1.208, 9.407, 28.816], [3.36, 6.214, 29.048], [-3.294, 6.143, 28.922], [0.932, 3.109, 28.617]]}, "structure_relaxed_in_r2scan": {"lattice_angstrom": [[4.468, 6.376, 0.0], [-8.936, 6.376, 0.0], [3.411, -4.474, 46.652]], "species": ["Ru", "Ru", "Ru", "Ru", "Ru", "Ru", "Ru", "Ru", "Si", "Si", "Si", "Si", "Si", "Ru", "Ru", "Ru", "Ru", "Ru", "Ru", "Si", "Si", "Ru", "Ru", "Si", "Si", "Zn", "Zn", "Te", "Te", "Zn", "Te", "Te", "Te", "Cd", "Te", "Cd", "Cd", "Zn", "Te", "Zn", "Te", "Zn", "Te", "Te", "Cd", "Te", "Cd", "Te", "Cd", "Zn", "Te", "Zn", "Te", "Zn", "Te", "Te", "Cd", "Te", "Cd", "Te", "Cd", "Zn", "Te", "Zn", "Te", "Zn", "Te", "Te", "Cd", "Te", "Cd", "Te", "Cd", "Zn", "Te", "Zn", "Te", "Zn", "Te", "Te", "Cd", "Te", "Cd", "Te", "Cd", "Zn", "Te", "Te", "Zn", "Zn", "Te", "Cd", "Te", "Cd", "Cd", "Te", "Te", "Zn", "Te", "Te", "Te", "Zn", "Zn", "Si", "Si", "Si", "Si", "Ru", "Si", "Ru", "Ru", "Ru", "Ru", "Ru", "Ru", "Ru", "Si", "Si", "Si", "Si", "Ru", "Ru", "Ru", "Ru", "Ru", "Ru", "Ru", "Ru", "Si", "Si", "Si", "Si", "Ru", "Ru", "Ru", "Ru", "Ru", "Ru", "Ru", "Ru", "Si", "Si", "Si", "Si", "Ru", "Ru", "Ru", "Ru", "Ru", "Ru", "Ru", "Ru", "Si", "Si", "Si", "Si", "Ru", "Ru", "Ru", "Ru", "Ru", "Ru", "Ru", "Ru", "Si", "Si", "Si", "Si", "Ru", "Ru", "Ru", "Ru", "Ru", "Ru", "Ru", "Ru", "Si", "Si", "Si", "Si", "Ru", "Ru", "Ru", "Ru", "Ru", "Ru", "Ru", "Ru", "Si", "Si", "Si", "Si"], "cartesian_positions_angstrom": [[2.136, 6.595, -17.166], [-2.258, 9.89, -16.961], [-0.005, 3.493, -17.116], [-4.44, 6.657, -16.914], [-4.462, 11.447, -16.525], [-2.285, 5.018, -16.423], [-0.059, 8.241, -16.392], [-6.68, 8.093, -16.323], [0.035, 5.76, -15.835], [-2.214, 2.568, -15.853], [-6.733, 5.815, -15.653], [-4.949, 9.382, -15.512], [-2.648, 8.036, -15.605], [-0.364, 1.24, -15.473], [1.942, 4.401, -15.33], [-4.818, 4.471, -15.094], [1.59, 7.025, -14.453], [-0.751, 3.856, -14.439], [-3.15, 10.4, -14.26], [3.734, 5.56, -14.317], [1.216, 2.456, -14.266], [-4.45, 7.408, -14.209], [-1.404, 6.782, -14.136], [-0.035, 8.775, -14.056], [-2.871, 5.004, -14.065], [-5.512, 5.188, -12.832], [0.525, 5.373, -12.831], [-1.996, 2.347, -12.554], [-2.687, 8.452, -12.516], [-3.64, 11.99, -12.349], [-6.435, 7.843, -12.268], [-4.619, 4.95, -10.148], [0.053, 5.008, -10.131], [-6.715, 9.623, -10.01], [-4.501, 11.362, -9.936], [-2.285, 3.418, -9.958], [-2.32, 9.584, -9.777], [-4.553, 6.335, -7.854], [-2.252, 7.716, -7.76], [-8.946, 6.456, -7.749], [-6.71, 7.871, -7.814], [0.07, 6.355, -7.836], [2.229, 7.913, -7.855], [-4.468, 4.912, -5.585], [-2.234, 9.564, -5.585], [-4.468, 11.288, -5.585], [2.234, 3.188, -5.585], [0.0, 4.912, -5.585], [-2.234, 3.188, -5.585], [-4.468, 6.376, -3.351], [-2.234, 7.841, -3.351], [-8.936, 6.376, -3.351], [-6.702, 7.841, -3.351], [0.0, 6.376, -3.351], [2.234, 7.841, -3.351], [-4.468, 4.912, -1.117], [-2.234, 9.564, -1.117], [-4.468, 11.288, -1.117], [2.234, 3.188, -1.117], [0.0, 4.912, -1.117], [-2.234, 3.188, -1.117], [-4.468, 6.376, 1.117], [-2.234, 7.841, 1.117], [-8.936, 6.376, 1.117], [-6.702, 7.841, 1.117], [0.0, 6.376, 1.117], [2.234, 7.841, 1.117], [-4.468, 4.912, 3.351], [-2.234, 9.564, 3.351], [-4.468, 11.288, 3.351], [2.234, 3.188, 3.351], [0.0, 4.912, 3.351], [-2.234, 3.188, 3.351], [-4.468, 6.376, 5.585], [-2.234, 7.841, 5.585], [-8.936, 6.376, 5.585], [-6.702, 7.841, 5.585], [0.0, 6.376, 5.585], [2.234, 7.841, 5.585], [-4.472, 4.874, 7.797], [-2.244, 9.539, 7.836], [-4.458, 11.29, 7.787], [2.237, 3.21, 7.787], [0.021, 4.941, 7.834], [-2.205, 3.198, 7.817], [0.031, 0.051, 9.965], [-6.654, 7.823, 9.981], [-2.261, 7.78, 10.03], [0.036, 6.444, 10.056], [-4.466, 6.289, 10.052], [2.282, 7.901, 10.096], [2.242, 3.318, 12.036], [-4.4, 11.284, 12.128], [-2.186, 3.416, 12.2], [-2.317, 9.377, 12.351], [0.08, 5.064, 12.326], [-4.586, 4.834, 12.308], [-4.302, 12.524, 14.412], [-7.176, 8.285, 14.443], [-2.019, 7.722, 14.59], [-2.055, 1.676, 14.665], [0.696, 5.638, 14.936], [-4.815, 4.877, 15.031], [-5.75, 10.1, 16.361], [0.475, 8.135, 16.388], [-5.517, 7.564, 16.368], [-1.452, 4.767, 16.444], [3.09, 6.088, 16.444], [-3.503, 11.245, 16.461], [0.838, 3.493, 16.475], [-3.409, 6.375, 16.524], [-1.439, 9.515, 16.553], [-1.85, 2.602, 17.243], [-3.99, 9.052, 17.37], [0.266, 6.066, 17.448], [-6.096, 5.714, 17.57], [-4.164, 4.391, 17.755], [0.115, 1.327, 17.733], [-1.998, 7.618, 17.97], [2.024, 4.728, 18.172], [-6.577, 8.477, 18.439], [-4.335, 11.66, 18.622], [0.138, 8.558, 18.669], [-2.111, 5.222, 18.673], [0.095, 3.597, 19.163], [2.441, 6.912, 19.174], [-4.245, 6.921, 19.163], [-2.111, 9.959, 19.246], [-6.424, 5.977, 19.914], [-2.125, 2.903, 19.837], [-4.332, 9.265, 19.779], [0.277, 5.964, 19.933], [-4.071, 4.322, 20.314], [0.528, 1.03, 20.195], [-1.706, 7.371, 20.318], [2.676, 4.252, 20.311], [-3.672, 11.172, 21.204], [0.818, 7.992, 21.197], [-5.878, 8.0, 21.143], [-1.447, 4.802, 21.234], [-1.185, 9.4, 21.534], [3.283, 6.247, 21.474], [-3.454, 6.27, 21.535], [1.024, 3.033, 21.468], [-5.604, 5.39, 22.285], [-1.118, 2.18, 22.192], [-3.356, 8.581, 22.244], [1.119, 5.391, 22.262], [-3.347, 3.785, 22.901], [-7.806, 6.977, 22.811], [-1.109, 6.973, 22.886], [-5.56, 10.146, 22.909], [-3.425, 11.029, 23.654], [1.03, 7.84, 23.631], [-5.652, 7.818, 23.601], [-1.203, 4.652, 23.671], [-1.439, 9.603, 23.955], [3.03, 6.416, 23.904], [-3.665, 6.398, 23.976], [0.797, 3.211, 23.871], [-6.246, 5.878, 24.9], [-1.719, 2.62, 24.836], [-3.953, 8.993, 24.883], [0.47, 5.86, 24.874], [-4.281, 4.45, 25.243], [0.303, 1.186, 25.108], [-1.956, 7.582, 25.164], [2.451, 4.422, 25.147], [-4.337, 11.635, 25.898], [0.196, 8.48, 25.916], [-6.538, 8.488, 25.919], [-2.083, 5.239, 25.955], [-2.064, 10.04, 26.572], [2.407, 6.865, 26.547], [-4.311, 6.877, 26.685], [0.154, 3.679, 26.436], [-6.502, 6.036, 27.314], [-1.907, 2.781, 27.307], [-4.317, 9.251, 27.274], [0.314, 5.937, 27.338], [-3.913, 4.182, 27.649], [0.417, 1.052, 27.588], [-1.651, 7.375, 27.552], [2.671, 4.332, 27.623], [-3.688, 11.193, 28.511], [0.872, 7.982, 28.512], [-6.041, 8.086, 28.539], [-1.313, 4.706, 28.575], [-1.169, 9.382, 28.84], [3.336, 6.228, 29.05], [-3.267, 6.128, 28.91], [0.886, 3.15, 28.642]]}}], "notes_on_the_results": {"notes": ["the search could add or remove atoms at the chemical potentials given, as if from a reservoir, and the interface energy includes what that gained; had the two crystals been their only source, with pure elements left over or the alloy's proportions shifted, the same cells would give 1.55 J/m², or less if those elements reacted in turn"]}, "run_times": ["structure search with the learned potential PET-MAD, 3 runs (163 to 246 atoms): 976 to 1,764 s each on 16 vCPUs (AMD EPYC).", "r²SCAN relaxation in our DFT code, 2 runs (192 to 246 atoms): 409 to 732 s each on 60 vCPUs (AMD EPYC).", "r²SCAN single point in our DFT code (246 atoms): 959 s on 60 vCPUs (AMD EPYC).", "r²SCAN single point in our DFT code (192 atoms): 207 s on 60 vCPUs (AMD EPYC)."]}